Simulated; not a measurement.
{"material": "Zn0.67Mg0.33O with Be on 16.7% of the cation sites, stress-free", "series": ["Zn0.67Mg0.33O with n Be on cation sites, in a cell of 48 formula units, stress-free: the number n changes", "Zn0.67Mg0.33O with 8 X on cation sites, in a cell of 48 formula units, stress-free: the element X changes"], "method": "Plane-wave PAW DFT in our DFT code, with static nuclei, in a neutral periodic cell of 48 formula units, Zn24Mg16Be8O48. Structures were searched with the learned potential PET-MAD, which also proposed the steps, and relaxed on r²SCAN+rVV10's forces at the k-point (¼, ¼, ¼). Values in r²SCAN, PBEsol and LDA are each relaxed again in that functional, on its own lattice, and HSE06's are single points on the r²SCAN+rVV10 structures. Energies, gaps and charges are taken on four k-points that include Γ, after a search for lower electronic states, which also tries spin in the main method, and in the others if the gap is narrow. A gap is between the last filled and the first empty level there, a defect's included. The smooth cutoff is centred at 570 eV, or 510 eV in HSE06. The cell's size and c/a are free, and it keeps its hexagonal shape. The cations are in one fixed quasi-random arrangement. Coordinations are Hoppe's effective ones, with their weighted bond lengths. The dopants' and vacancies' sites aren't searched again in the reversed state, so it can differ in energy. Uniform reversal is a climbing elastic band on which the columns of atoms along c are held in step. The atoms are otherwise free. A barrier is its top over the starting state. That top wasn't tested for a second unstable direction, so a lower way may lie beside it. The polarisation is half the charge that a reversal moves along c, by Berry phases. Those phases, and the images' and the reversed state's energies, are at (¼, ¼, ¼). The steepest slope is the field along c at which the band's own path would run downhill throughout. Nothing is relaxed in a field, so it only estimates the intrinsic coercive field. Real films switch by nuclei and moving walls, at lower fields. The free path holds no atoms, and its barrier depends on the cell's size. It was searched with PET-MAD, on which its way between the saddles rests. The other methods have only the saddle that is highest in the main one.", "known_errors": ["The checks against measurements give mean differences, for r²SCAN+rVV10 unless another method is named. Our marks were set beforehand. A value's is in brackets, and changes between compositions or stresses have to be within 50% of their size, with 80% going the right way.", "The polarisation, against the remanent one of AlScN, AlBN, AlYN, AlGdN, GaScN and ZnMgO films: 7% off on 15 values (mark 10%); the changes are 37% off; 6 of 6 go the right way. This met our marks.", "The steepest slope of a uniform reversal's energy against its polarisation, in stress-free cells, against alloy films' coercive fields: 4.0 times as large on 9 values (mark 50%). This missed our marks. In clamped AlScN it's 6 times. Films switch by nuclei and moving walls.", "That slope's relative changes, against those of coercive fields: the changes are 39% off; 12 of 14 go the right way. This met our marks.", "Barriers have no measured values. Other dopants weren't checked, nor the effects of vacancies.", "VASP's r²SCAN+rVV10 differs by 1% on 6 barriers (of 228 meV per formula unit on average).", "In undoped crystals, on 24 barriers (of 409 meV per formula unit on average), the differences from the RPA are 3% for r²SCAN+rVV10, 4% for r²SCAN, 8% for PBEsol, 4% for LDA and 2% for HSE06.", "The free path is searched twice, the second time harder, and the lower sound one is kept. ", "Our DFT code warns that the Berry phases' mesh is coarse, but 2×2×4 k-points changed 7 polarisations by 0.2% at most.", "Another quasi-random arrangement of the dopants changed 12 uniform barriers by 4% on average, and 19 meV per formula unit at most."], "starting_state": {"r²SCAN+rVV10": {"a_A": 3.149, "c_A": 5.006, "c_over_a": 1.59, "mean_u": 0.3838, "least_and_most_buckling_of_a_column_A": [0.49, 0.72], "volume_per_cation_site_A3": 21.5, "by_element": {"Zn": {"coordination": 4.0, "bond_A": 1.966, "bader_charge_e": 1.27}, "Mg": {"coordination": 4.0, "bond_A": 1.951, "bader_charge_e": 1.73}, "Be": {"coordination": 3.9, "bond_A": 1.7, "bader_charge_e": 1.76}, "O": {"coordination": 3.6, "bond_A": 1.886, "bader_charge_e": -1.51}}}, "gap_eV": {"r²SCAN+rVV10": 2.57, "HSE06": 3.85}}, "uniform_reversal": {"by the layered hexagonal structure": {"motion": "Each buckled layer flattens, and buckles the other way.", "barrier_meV_per_formula_unit": {"r²SCAN+rVV10": 98.6, "r²SCAN": 104.3, "PBEsol": 104.4, "LDA": 105.6, "HSE06": 111.7}, "polarisation_uC_per_cm2": {"r²SCAN+rVV10": 86.4, "r²SCAN": 86.2, "PBEsol": 86.5, "LDA": 88.8}, "steepest_slope_as_a_field_there_and_back_MV_per_cm": {"r²SCAN+rVV10": [15.8, 15.8], "r²SCAN": [16.7, 16.8], "PBEsol": [16.5, 16.5], "LDA": [16.8, 16.8]}, "reversed_state's_energy_meV_per_formula_unit": {"r²SCAN+rVV10": -0.5, "r²SCAN": -0.5, "PBEsol": -0.5, "LDA": -0.6}, "r²SCAN+rVV10": {"anions'_mean_travel_against_the_cations_A": 1.16, "effective_charge_of_an_anion_over_that_travel_e": -2.0, "images": {"charge_switched_uC_per_cm2": [0.0, 6.2, 14.2, 24.8, 39.9, 61.0, 86.4, 109.9, 131.4, 147.4, 158.4, 166.5, 172.8], "energy_meV_per_formula_unit": [0.0, 6.5, 22.8, 44.2, 66.7, 88.2, 98.6, 89.8, 68.9, 44.8, 22.6, 6.1, -0.5], "largest_force_left_eV_per_A": 0.03}}, "top": {"r²SCAN+rVV10": {"a_A": 3.299, "c_A": 4.433, "c_over_a": 1.344, "mean_u": 0.4999, "least_and_most_buckling_of_a_column_A": [-0.02, 0.02], "volume_per_cation_site_A3": 20.9, "by_element": {"Zn": {"coordination": 4.3, "bond_A": 2.006, "bader_charge_e": 1.29}, "Mg": {"coordination": 4.6, "bond_A": 2.006, "bader_charge_e": 1.74}, "Be": {"coordination": 2.9, "bond_A": 1.636, "bader_charge_e": 1.77}, "O": {"coordination": 3.4, "bond_A": 1.883, "bader_charge_e": -1.52}}}, "gap_eV": {"r²SCAN+rVV10": 2.43, "HSE06": 3.66}}}}, "lowest_free_path_found": {"search": "PET-MAD relaxed 10 paths, towards 1 reversed state. The one that was kept, by its r²SCAN+rVV10 top, began as the route by the layered hexagonal structure, taken by single columns. It has 20 high summits in PET-MAD, of which r²SCAN+rVV10 refined 1.", "barrier_meV_per_formula_unit": {"r²SCAN+rVV10": 45.7, "r²SCAN": 42.1, "PBEsol": 41.8, "LDA": 47.3, "HSE06": 37.3}, "r²SCAN+rVV10": {"barrier_eV_per_cell": 2.19, "barrier_over_the_lowest_uniform_one": 0.46, "columns_at_the_top": {"under a fifth of the way": 10, "on their way": 1, "over four fifths of the way": 13}}, "top": {"r²SCAN+rVV10": {"a_A": 3.169, "c_A": 5.027, "c_over_a": 1.586, "mean_u": 0.5176, "least_and_most_buckling_of_a_column_A": [-0.72, 0.69], "volume_per_cation_site_A3": 21.86, "by_element": {"Zn": {"coordination": 3.9, "bond_A": 1.962, "bader_charge_e": 1.27}, "Mg": {"coordination": 4.0, "bond_A": 1.951, "bader_charge_e": 1.73}, "Be": {"coordination": 3.9, "bond_A": 1.692, "bader_charge_e": 1.76}, "O": {"coordination": 3.6, "bond_A": 1.88, "bader_charge_e": -1.51}}}, "gap_eV": {"r²SCAN+rVV10": 2.55, "HSE06": 3.85}}}, "changes": {"from": "ZnO with Mg on 33.3% of the cation sites, stress-free", "the barrier to uniform reversal by the layered hexagonal structure, in meV per formula unit": {"r²SCAN+rVV10": 47.4, "r²SCAN": 44.5, "PBEsol": 45.1, "LDA": 49.2, "HSE06": 41.7, "methods_agree_on_the_sign": "yes"}, "the barrier on the lowest free path found, in meV per formula unit": {"r²SCAN+rVV10": -5.4, "r²SCAN": -17.7, "PBEsol": -17.5, "LDA": -9.0, "HSE06": -32.7, "methods_agree_on_the_sign": "yes", "note": "The two paths differ in kind, as only one has its rows in step at its top."}, "the polarisation that reverses by the layered hexagonal structure, in μC/cm²": {"r²SCAN+rVV10": 3.9, "r²SCAN": 4.0, "PBEsol": 3.9, "LDA": 3.9, "methods_agree_on_the_sign": "yes"}}, "r²SCAN+rVV10_structure_at_the_top_by_the_layered_hexagonal_structure": {"cell_A": [[9.898, 0.0, 0.0], [0.0, 11.429, 0.0], [0.0, 0.0, 8.866]], "fractional_positions": {"Zn": "0.9958 0.0042 0.9683; 0.1665 0.2547 0.9705; 0.9993 0.1683 0.2201; 0.9940 0.0044 0.4726; 0.9975 0.1861 0.7181; 0.1624 0.9110 0.2238; 0.0015 0.5068 0.4721; 0.9874 0.6602 0.7217; 0.1637 0.9212 0.7160; 0.3299 0.1691 0.2201; 0.5012 0.4172 0.2313; 0.5038 0.2447 0.4782; 0.3381 0.4953 0.9722; 0.5093 0.7362 0.9708; 0.5036 0.9132 0.2200; 0.5104 0.7494 0.4713; 0.5080 0.9046 0.7201; 0.8257 0.2657 0.9708; 0.6719 0.1590 0.2209; 0.8355 0.2490 0.4697; 0.6739 0.1676 0.7223; 0.8372 0.9022 0.2201; 0.6743 0.5106 0.4711; 0.8320 0.9056 0.7207", "Mg": "0.1595 0.4204 0.2203; 0.9921 0.4996 0.9671; 0.1616 0.7500 0.9622; 0.1533 0.7491 0.4765; 0.3367 0.9996 0.9659; 0.5059 0.2575 0.9672; 0.3378 0.0065 0.4735; 0.3269 0.1778 0.7205; 0.5143 0.4258 0.7189; 0.3273 0.6660 0.2256; 0.3259 0.4898 0.4754; 0.3339 0.6599 0.7175; 0.6709 0.9963 0.9667; 0.8332 0.4261 0.2294; 0.8305 0.7386 0.9671; 0.6767 0.6667 0.2231", "Be": "0.1633 0.2575 0.4697; 0.1583 0.4154 0.7241; 0.9985 0.6668 0.2112; 0.6711 0.9885 0.4748; 0.8367 0.4263 0.7122; 0.6678 0.5022 0.9810; 0.8278 0.7518 0.4737; 0.6772 0.6564 0.7215", "O": "0.9952 0.0013 0.2326; 0.1646 0.2507 0.2118; 0.0224 0.1815 0.4784; 0.1575 0.3989 0.4550; 0.9928 0.0082 0.7078; 0.1649 0.2779 0.7292; 0.9916 0.1729 0.9600; 0.1642 0.4236 0.9880; 0.9989 0.5263 0.2171; 0.1425 0.7358 0.2226; 0.9703 0.6808 0.4895; 0.1681 0.9176 0.4656; 0.9979 0.4767 0.7246; 0.1658 0.7507 0.7167; 0.0007 0.6634 0.9480; 0.1652 0.9193 0.9743; 0.3356 0.9994 0.2247; 0.5024 0.2488 0.2207; 0.3100 0.1831 0.4809; 0.5054 0.4177 0.4911; 0.3378 0.0020 0.7148; 0.5041 0.2537 0.7243; 0.3371 0.1692 0.9601; 0.5245 0.4321 0.9552; 0.3334 0.4976 0.2337; 0.4999 0.7462 0.2264; 0.3303 0.6661 0.4742; 0.5231 0.9270 0.4776; 0.3036 0.4872 0.7128; 0.5265 0.7192 0.7153; 0.3316 0.6654 0.9684; 0.5006 0.9057 0.9618; 0.6724 0.9916 0.2073; 0.8336 0.2547 0.2244; 0.6741 0.1362 0.4713; 0.8385 0.4178 0.4582; 0.6707 0.9996 0.7338; 0.8257 0.2837 0.7167; 0.6690 0.1664 0.9719; 0.8097 0.4340 0.9845; 0.6619 0.5009 0.2374; 0.8593 0.7350 0.2043; 0.6925 0.6830 0.4534; 0.8121 0.9015 0.4723; 0.7000 0.5141 0.7113; 0.8046 0.7369 0.7369; 0.6684 0.6409 0.9893; 0.8383 0.9082 0.9680"}}, "run_times": ["one route's r²SCAN+rVV10 relaxations and elastic bands in our DFT code, with starts and steps from PET-MAD (96 atoms): 1,222 s on 8 vCPUs (Intel Xeon).", "a search for paths with PET-MAD, and its r²SCAN+rVV10 saddles in our DFT code, 2 runs (96 atoms): 2,237 to 3,984 s each on 16 vCPUs (AMD EPYC, Intel Xeon).", "r²SCAN+rVV10 single points in our DFT code, with a search for lower electronic states and Bader charges (96 atoms): 870 s on 8 vCPUs (Intel Xeon).", "the phases, bands and saddle relaxed again in r²SCAN, in our DFT code, with steps from PET-MAD (96 atoms): 417 s on 8 vCPUs (AMD EPYC).", "r²SCAN single points in our DFT code, with a search for lower electronic states (96 atoms): 128 s on 8 vCPUs (Intel Xeon).", "the phases, bands and saddle relaxed again in PBEsol, in our DFT code, with steps from PET-MAD (96 atoms): 451 s on 8 vCPUs (Intel Xeon).", "PBEsol single points in our DFT code, with a search for lower electronic states (96 atoms): 130 s on 8 vCPUs (Intel Xeon).", "the phases, bands and saddle relaxed again in LDA, in our DFT code, with steps from PET-MAD (96 atoms): 534 s on 8 vCPUs (AMD EPYC).", "LDA single points in our DFT code, with a search for lower electronic states (96 atoms): 133 s on 8 vCPUs (Intel Xeon).", "HSE06 single points in our DFT code, with a search for lower electronic states (96 atoms): 38 s on one H100.", "r²SCAN+rVV10 single points in our DFT code, with a search for lower electronic states and Berry phases (96 atoms): 247 s on 8 vCPUs (Intel Xeon).", "r²SCAN single points in our DFT code, with a search for lower electronic states and Berry phases (96 atoms): 342 s on 8 vCPUs (Intel Xeon).", "PBEsol single points in our DFT code, with a search for lower electronic states and Berry phases (96 atoms): 186 s on 8 vCPUs (Intel Xeon).", "LDA single points in our DFT code, with a search for lower electronic states and Berry phases (96 atoms): 591 s on 8 vCPUs (Intel Xeon)."]}